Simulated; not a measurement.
{"formula": "Ba4Fe3Se10", "space_group": "P2_1/c", "property": "surface energy and band edges", "of": {"face": "(0 1 1)", "termination": "Se, with Ba at 0.78 Å and Se at 1.25 Å beneath it as cut"}, "method": {"name": "r²SCAN+rVV10 on a slab", "program": "dft", "known_error": "Magnets with a gap are untested, and on ten faces of other crystals ionisation energies were on average 0.8 eV too low in r²SCAN and 0.4 eV off in HSE06, and up to 1.7 and 1.1 too low."}, "notes": ["The slab was started in the crystal's magnetic order, and no other was tried at the face.", "The band edges are the crystal's own, and leave out the face's states in the gap.", "The moments are sizes, for each element's outermost atoms, however deep those lie. Each is within a sphere whose radius is about 0.4 of its atom's shortest bond, so a change in that bond at the face changes the value by that alone.", "The cut isn't flat, but goes round some atoms.", "The slab's atoms weren't shaken in DFT, so any distortion that orders the orbitals at the face may have been missed. In our tests with a U on six faces whose ions have a choice of orbitals, shaking lowered two surface energies, by 12 and 23%.", "The slab is bare and stoichiometric. A learned potential (PET-OMat) chose its cut and starting positions, from which r²SCAN+rVV10 relaxed it, with its middle held. A reconstruction may have been missed.", "The remaining notes are on the crystal's structure and ground state.", "r²SCAN's large moments can open a gap in a chalcogenide or pnictide of Fe, Co or Ni that is really a metal, as FeSe is, though a real gap may also be over twice as wide.", "r²SCAN+rVV10 can choose the wrong magnetic order, or give one to a crystal that really has none."], "values": {"surface_energy_J_per_m2": 0.63, "ionisation_energy_eV": 4.3, "electron_affinity_eV": 3.78, "gap_at_face_eV": 0.18, "filled_surface_states_above_valence_top_eV": 0.17, "empty_surface_states_below_conduction_bottom_eV": 0.17, "tensile_surface_stress_averaged_over_directions_N_per_m": 0.3, "outer_atoms_move_out_from_slab_middle_A": {"Se": -0.11}, "moment_within_spheres_of_topmost_atoms_μB": {"Fe": 3.53}, "their_moment_within_spheres_in_the_crystal_μB": {"Fe": 3.51}}, "structure": {"cell": {"a": 8.833, "b": 8.793, "c": 12.663, "beta": 112.69}, "sites": [["Ba", "4e", 0.0605, 0.1222, 0.3341], ["Ba", "4e", 0.4695, 0.1543, 0.1537], ["Fe", "2a", 0, 0, 0], ["Fe", "4e", 0.223, 0.7117, 0.5262], ["Se", "4e", 0.0641, 0.222, 0.5889], ["Se", "4e", 0.2174, 0.6065, 0.6993], ["Se", "4e", 0.2255, 0.0109, 0.9081], ["Se", "4e", 0.3243, 0.5219, 0.089], ["Se", "4e", 0.4758, 0.2204, 0.4078]], "relaxed_in": "r²SCAN+rVV10", "starting_structure": "a calculated one from the Materials Project", "slab": {"atoms": 204, "thickness_A": 21.1, "surface_cell": {"a": 15.41, "b": 17.67, "gamma": 71.5}}}, "ground_state": {"method": "r²SCAN+rVV10", "program": "dft", "energy_above_hull_meV_per_atom": 0, "magnetic_order": "antiferromagnetic"}, "notes_on_the_results": {"notes": ["HSE06 wasn't run on this slab, and so gives no band edges, but it gives the crystal a gap of 1.39 eV.", "The cut breaks 17.0 Ba–Se (3.25 to 3.52 Å) bonds per nm², besides 1.5 Ba–Se (3.98 Å) contacts, for the two new faces together.", "Another cut of this face gives 0.53 J/m²."]}, "run_times": {"this_property": ["The learned potential PET-OMat, first guess at the structure, which DFT may not use (68 atoms): 9 s on 4 vCPUs (Intel Xeon).", "The learned potential PET-OMat, screening and relaxations of candidate slabs, 7 runs: from 7 s (at most 96 atoms) to 6.5 min (at most 137 atoms, 8 faces) on 16 vCPUs (Intel Xeon), summing to 17 min.", "r²SCAN+rVV10 relaxation in a fixed cell, 8 runs (4 k-points, spin-polarised, cell with vacuum): from 6.7 min (136 atoms, 7 steps) to 21 min (204 atoms, 6 steps) on 32 vCPUs (Intel Xeon), summing to 1.9 h.", "r²SCAN+rVV10 relaxation in a fixed cell, 2 runs (4 k-points, spin-polarised, cell with vacuum): 3.2 min (68 atoms, 6 steps) and 16 min (136 atoms, 5 steps) on 16 vCPUs (Intel Xeon).", "r²SCAN+rVV10 single point, 10 runs (spin-polarised): from 1.7 min (68 atoms, 20 k-points) to 26 min (136 atoms, 9 k-points, cell with vacuum) on 16 vCPUs (Intel Xeon), summing to 81 min.", "r²SCAN+rVV10 single point, 4 runs (204 atoms, spin-polarised, cell with vacuum): from 6.4 min (4 k-points) to 27 min (6 k-points) on 32 vCPUs (Intel Xeon), summing to 73 min.", "r²SCAN+rVV10 single point with band energies, 4 runs (204 atoms, bands at 14 k-points, spin-polarised, cell with vacuum): from 40 min (4 k-points) to 80 min (6 k-points) on 32 vCPUs (Intel Xeon), summing to 4.2 h.", "r²SCAN+rVV10 single point with band energies, 3 runs (spin-polarised): from 39 s (68 atoms, 4 k-points, bands at 1 k-point) to 44 min (136 atoms, 9 k-points, bands at 14 k-points, cell with vacuum) on 16 vCPUs, summing to 45 min.", "HSE06 single point with band energies (68 atoms, 4 k-points, bands at 3 k-points, spin-polarised): 4.0 min on 32 vCPUs (AMD EPYC).", "HSE06 single point (68 atoms, 4 k-points, spin-polarised, cell with vacuum): 43 min on 16 vCPUs (Intel Xeon).", "Together these used 291 vCPU-hours.", "These runs were for 5 cuts of its faces together."]}}